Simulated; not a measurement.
{"material": "amorphous Al₀.₈Ca₀.₂O₁.₂N₀.₁₃ on GaN", "family": "amorphous insulators on GaN and silicon carbide", "design": {"channel": "GaN", "host": "Al", "guest": "Ca", "share": 0.2, "nitrogen": 0.1}, "what": "one cell of amorphous Al₀.₈Ca₀.₂O₁.₂N₀.₁₃", "formula": "Al43Ca11N7O65", "method": "Quenched from the melt with the learned potential PET-MAD, which also gave the vibrations, and relaxed with its cell in r²SCAN (our DFT code). The gap with vibrations is from one snapshot, so its difference from the gap at rest is noisy. A gap is at Γ. It passes over one filled level for every 20 anions, and up to as many empty ones that are spread over fewer than ten atoms. The optical permittivity is from r²SCAN in VASP.", "check_against_measurements": {"summary": "Barriers for holes were compared with 18 photoemission values from three groups, mostly of simple oxides on GaN. A change of insulator within one group's values was 0.63 eV off, against 1.03 eV for predicting no change, but among the metal oxides alone it was hardly better than predicting no change. Barriers for electrons failed the same check (1.6 eV off, no better than no change), and oxynitrides, the interface's own dipole and the other properties are unchecked.", "properties": {"barrier for holes": {"bar": "missed, with an error in a change of 0.63 eV, where 0.5 was allowed and predicting no change gives 1.03", "least_change_taken_as_resolved": "0.65 eV"}}, "failed": {"barrier for electrons": "an error in a change of 1.63 eV, against a bar of 0.50 and 1.60 for predicting no change"}}, "known_limit": "Against 12 measured cases on GaN and SiC, ten of this method's conduction edges were within about 0.8 eV, as often high as low. MgO's was about 3 eV too low, and that of an oxide of Al and Ti 1.5 eV too high. So a change in the barrier for electrons between insulators was no better than predicting none.", "caveats": ["By our own rule, a cell is partly crystallised if its cations' strongest Bragg peak is over half a perfect crystal's. Glassy ones have 0.15 to 0.4 of it, and some lie between.", "The hybrid's gaps of these glasses can miss those of real films by about 2 eV either way. Silica's is 9.9 eV against a measured 8.9 (Afanas'ev and Stesmans, 2000), and MgO's barriers on GaN are 2.3 eV for holes and 0.1 for electrons, against a measured 1.2 and 2.8 (Supardan and colleagues, 2019)."], "quench_ps": 13.8, "partly_crystallised": false, "gap_ev": {"r2scan": 3.679, "hse06": 4.625, "dielectric_dependent_pbe0": 6.261, "dielectric_dependent_pbe0_with_vibrations": 5.796}, "cations": {"Al": {"anions_around": 4.279, "median_bond_angstrom": 1.803}, "Ca": {"anions_around": 5.545, "median_bond_angstrom": 2.382}}, "largest_force_left_ev_angstrom": 0.047, "structure_from_learned_potential": {"lattice_angstrom": [[11.739, 0.0, 0.0], [0.0, 11.739, 0.0], [0.0, 0.0, 11.739]], "sites_fractional": [["Ca", 0.7724, 0.8947, 0.1996], ["O", 0.5831, 0.5746, 0.2299], ["N", 0.498, 0.1179, 0.2404], ["O", 0.1743, 0.685, 0.9986], ["O", 0.9586, 0.4999, 0.1487], ["O", 0.3056, 0.145, 0.0651], ["O", 0.0828, 0.4924, 0.9082], ["Al", 0.2248, 0.6105, 0.133], ["O", 0.0487, 0.6031, 0.5264], ["Ca", 0.0549, 0.3597, 0.0612], ["O", 0.7697, 0.6754, 0.1955], ["N", 0.5021, 0.9893, 0.0061], ["O", 0.786, 0.9776, 0.5906], ["O", 0.8233, 0.252, 0.7281], ["Al", 0.2304, 0.796, 0.9126], ["O", 0.5479, 0.7044, 0.9895], ["Al", 0.3844, 0.044, 0.3323], ["Al", 0.6735, 0.2719, 0.7614], ["Ca", 0.6582, 0.3744, 0.4709], ["Ca", 0.9113, 0.023, 0.4608], ["O", 0.0065, 0.8556, 0.4182], ["Al", 0.6125, 0.1127, 0.3515], ["Al", 0.3091, 0.5297, 0.6953], ["Al", 0.0803, 0.6734, 0.6607], ["Al", 0.6298, 0.6652, 0.1176], ["Ca", 0.5678, 0.5025, 0.7304], ["Al", 0.4488, 0.6639, 0.8788], ["Ca", 0.0213, 0.9324, 0.7644], ["O", 0.2749, 0.1184, 0.3974], ["Al", 0.9109, 0.2615, 0.5986], ["Al", 0.3107, 0.3232, 0.0835], ["Al", 0.4456, 0.5652, 0.4564], ["Ca", 0.1746, 0.2128, 0.5202], ["O", 0.8319, 0.2803, 0.4742], ["Al", 0.0234, 0.5364, 0.2756], ["Ca", 0.1793, 0.1249, 0.2291], ["Al", 0.5228, 0.0363, 0.8624], ["O", 0.1777, 0.1031, 0.8471], ["O", 0.7357, 0.8586, 0.0078], ["O", 0.6177, 0.1406, 0.8036], ["Al", 0.0651, 0.4567, 0.5041], ["O", 0.9608, 0.7645, 0.618], ["Al", 0.8589, 0.5969, 0.0963], ["N", 0.3597, 0.794, 0.8356], ["Ca", 0.4734, 0.1739, 0.6334], ["O", 0.677, 0.2829, 0.1005], ["Al", 0.5839, 0.8584, 0.0204], ["N", 0.3729, 0.5363, 0.8423], ["O", 0.8297, 0.0736, 0.1036], ["O", 0.5411, 0.6848, 0.7572], ["Al", 0.1956, 0.2658, 0.797], ["Al", 0.268, 0.0531, 0.7386], ["O", 0.071, 0.1156, 0.0602], ["Al", 0.0493, 0.4382, 0.7613], ["Al", 0.6704, 0.9638, 0.5015], ["O", 0.9826, 0.8874, 0.1825], ["O", 0.1922, 0.3927, 0.4573], ["O", 0.614, 0.8206, 0.5222], ["O", 0.2325, 0.6664, 0.6501], ["Al", 0.0499, 0.639, 0.9066], ["O", 0.1717, 0.5358, 0.261], ["O", 0.6387, 0.2583, 0.3262], ["Al", 0.066, 0.8195, 0.0704], ["Al", 0.9454, 0.0432, 0.0163], ["O", 0.9921, 0.3901, 0.6195], ["O", 0.5869, 0.8098, 0.1675], ["O", 0.977, 0.9057, 0.9654], ["O", 0.4104, 0.0463, 0.767], ["Al", 0.4503, 0.5055, 0.2038], ["Al", 0.2482, 0.4178, 0.3205], ["Ca", 0.3971, 0.7965, 0.2403], ["O", 0.1104, 0.7554, 0.8105], ["O", 0.038, 0.2927, 0.8216], ["O", 0.2691, 0.1923, 0.6782], ["O", 0.7343, 0.5315, 0.0379], ["Al", 0.8133, 0.2191, 0.1192], ["O", 0.723, 0.0033, 0.3605], ["O", 0.5967, 0.3219, 0.6449], ["Al", 0.7136, 0.5952, 0.3225], ["O", 0.2181, 0.3109, 0.213], ["Al", 0.7182, 0.3887, 0.996], ["O", 0.4167, 0.5139, 0.5922], ["O", 0.6641, 0.3812, 0.8603], ["Al", 0.5546, 0.2661, 0.1968], ["O", 0.1567, 0.7553, 0.1911], ["O", 0.4111, 0.8429, 0.6222], ["O", 0.8574, 0.2989, 0.9844], ["Al", 0.1959, 0.0673, 0.9898], ["O", 0.3706, 0.6261, 0.1589], ["Al", 0.8632, 0.6938, 0.713], ["O", 0.7686, 0.4606, 0.3348], ["O", 0.9821, 0.6696, 0.3199], ["Al", 0.9484, 0.7168, 0.4646], ["N", 0.451, 0.3649, 0.138], ["O", 0.2022, 0.9294, 0.6867], ["Al", 0.4946, 0.8238, 0.7478], ["O", 0.8469, 0.8118, 0.8009], ["O", 0.9076, 0.0855, 0.8726], ["N", 0.2012, 0.4226, 0.7332], ["O", 0.189, 0.9126, 0.9977], ["O", 0.4097, 0.703, 0.4194], ["O", 0.9015, 0.2668, 0.2266], ["O", 0.9796, 0.5913, 0.7551], ["O", 0.5749, 0.0833, 0.4982], ["Al", 0.8596, 0.8091, 0.9481], ["Al", 0.685, 0.6846, 0.5345], ["O", 0.4473, 0.9251, 0.3892], ["Al", 0.8665, 0.3502, 0.3437], ["Al", 0.4202, 0.0534, 0.1169], ["O", 0.2403, 0.4726, 0.0582], ["Al", 0.2478, 0.4639, 0.903], ["O", 0.7463, 0.6282, 0.656], ["N", 0.9434, 0.6937, 0.0071], ["O", 0.3208, 0.9784, 0.2088], ["Al", 0.2844, 0.8027, 0.6935], ["O", 0.5931, 0.9135, 0.8061], ["O", 0.9903, 0.4311, 0.3764], ["Ca", 0.7564, 0.9954, 0.7732], ["O", 0.7949, 0.6912, 0.4327], ["Al", 0.9071, 0.2315, 0.8543], ["Al", 0.4639, 0.8208, 0.4867], ["O", 0.392, 0.4729, 0.346], ["O", 0.6043, 0.5775, 0.4594], ["Al", 0.0466, 0.8007, 0.2853], ["O", 0.2531, 0.3107, 0.9325], ["O", 0.002, 0.1461, 0.5757]]}, "structure_after_r2scan": {"lattice_angstrom": [[11.671, -0.048, -0.06], [-0.048, 11.546, -0.02], [-0.06, -0.02, 11.94]], "sites_fractional": [["Ca", 0.7748, 0.898, 0.1982], ["O", 0.5853, 0.5764, 0.232], ["N", 0.4972, 0.1188, 0.242], ["O", 0.1774, 0.6842, 0.998], ["O", 0.9576, 0.4975, 0.1484], ["O", 0.3047, 0.146, 0.0668], ["O", 0.0831, 0.4916, 0.9044], ["Al", 0.2235, 0.6093, 0.1333], ["O", 0.0489, 0.6029, 0.526], ["Ca", 0.0572, 0.3594, 0.0586], ["O", 0.7736, 0.6767, 0.1965], ["N", 0.504, 0.9934, 0.0089], ["O", 0.7853, 0.9779, 0.5879], ["O", 0.8236, 0.2534, 0.7267], ["Al", 0.2308, 0.7979, 0.9144], ["O", 0.5439, 0.7041, 0.9947], ["Al", 0.3814, 0.046, 0.3309], ["Al", 0.675, 0.2767, 0.7596], ["Ca", 0.6584, 0.3728, 0.4713], ["Ca", 0.9131, 0.0206, 0.4618], ["O", 0.0101, 0.855, 0.416], ["Al", 0.6142, 0.1152, 0.3497], ["Al", 0.3095, 0.5277, 0.697], ["Al", 0.0785, 0.6733, 0.6599], ["Al", 0.6319, 0.6649, 0.118], ["Ca", 0.5699, 0.507, 0.7273], ["Al", 0.4498, 0.6637, 0.8814], ["Ca", 0.0232, 0.9369, 0.7665], ["O", 0.2693, 0.1206, 0.3913], ["Al", 0.9109, 0.2582, 0.5993], ["Al", 0.3103, 0.321, 0.0835], ["Al", 0.4431, 0.5625, 0.4586], ["Ca", 0.1763, 0.2091, 0.5226], ["O", 0.8327, 0.2739, 0.4745], ["Al", 0.0227, 0.531, 0.2751], ["Ca", 0.1706, 0.1196, 0.2274], ["Al", 0.5255, 0.0398, 0.8671], ["O", 0.1777, 0.0999, 0.8461], ["O", 0.7358, 0.8523, 0.01], ["O", 0.6185, 0.145, 0.8037], ["Al", 0.0655, 0.4545, 0.5015], ["O", 0.96, 0.7664, 0.6165], ["Al", 0.86, 0.5981, 0.0971], ["N", 0.3598, 0.7955, 0.8371], ["Ca", 0.4761, 0.1724, 0.6357], ["O", 0.6763, 0.2854, 0.0975], ["Al", 0.5838, 0.8596, 0.0239], ["N", 0.3742, 0.5342, 0.8418], ["O", 0.8269, 0.0736, 0.0973], ["O", 0.5442, 0.6879, 0.7655], ["Al", 0.1958, 0.265, 0.7959], ["Al", 0.2703, 0.0515, 0.7408], ["O", 0.0684, 0.1234, 0.0535], ["Al", 0.0491, 0.4372, 0.7584], ["Al", 0.6701, 0.9662, 0.4978], ["O", 0.9859, 0.8905, 0.1837], ["O", 0.1933, 0.3903, 0.4556], ["O", 0.6115, 0.8217, 0.5194], ["O", 0.2308, 0.6649, 0.654], ["Al", 0.051, 0.6397, 0.9062], ["O", 0.1714, 0.5314, 0.2593], ["O", 0.646, 0.2612, 0.3208], ["Al", 0.0651, 0.8205, 0.0712], ["Al", 0.9424, 0.0463, 0.0117], ["O", 0.9937, 0.3887, 0.6167], ["O", 0.5889, 0.8121, 0.1689], ["O", 0.976, 0.9069, 0.9675], ["O", 0.4134, 0.0446, 0.7697], ["Al", 0.4508, 0.5057, 0.2074], ["Al", 0.2475, 0.4125, 0.3197], ["Ca", 0.4025, 0.796, 0.2458], ["O", 0.1101, 0.7572, 0.8129], ["O", 0.0372, 0.2904, 0.8179], ["O", 0.2711, 0.1909, 0.68], ["O", 0.7312, 0.5357, 0.0394], ["Al", 0.8122, 0.2205, 0.1175], ["O", 0.723, 0.0032, 0.3598], ["O", 0.5982, 0.3245, 0.6441], ["Al", 0.7171, 0.5972, 0.3212], ["O", 0.2165, 0.3074, 0.2103], ["Al", 0.7165, 0.3911, 0.9941], ["O", 0.4152, 0.5142, 0.5936], ["O", 0.6682, 0.3874, 0.8576], ["Al", 0.5564, 0.2675, 0.1953], ["O", 0.1527, 0.751, 0.1885], ["O", 0.4125, 0.8407, 0.6266], ["O", 0.8571, 0.3006, 0.983], ["Al", 0.1946, 0.0712, 0.9887], ["O", 0.3695, 0.626, 0.1635], ["Al", 0.8621, 0.6956, 0.7103], ["O", 0.7712, 0.4616, 0.3393], ["O", 0.9826, 0.6658, 0.3215], ["Al", 0.9504, 0.7163, 0.4637], ["N", 0.4511, 0.3658, 0.1378], ["O", 0.2022, 0.9287, 0.6854], ["Al", 0.4952, 0.8271, 0.7525], ["O", 0.8481, 0.8128, 0.8008], ["O", 0.9049, 0.0853, 0.8701], ["N", 0.2015, 0.4198, 0.734], ["O", 0.1891, 0.9148, 0.0003], ["O", 0.4053, 0.7017, 0.4228], ["O", 0.899, 0.2622, 0.2282], ["O", 0.978, 0.5909, 0.7527], ["O", 0.5775, 0.09, 0.495], ["Al", 0.8583, 0.8078, 0.9461], ["Al", 0.6845, 0.6855, 0.5307], ["O", 0.4396, 0.9279, 0.3959], ["Al", 0.8632, 0.3445, 0.3447], ["Al", 0.4191, 0.0531, 0.1187], ["O", 0.2383, 0.4708, 0.0565], ["Al", 0.248, 0.4633, 0.9028], ["O", 0.7436, 0.6297, 0.6522], ["N", 0.9448, 0.6929, 0.0065], ["O", 0.3201, 0.9762, 0.2086], ["Al", 0.2847, 0.8018, 0.6971], ["O", 0.5959, 0.9162, 0.812], ["O", 0.9909, 0.4253, 0.3755], ["Ca", 0.7563, 0.9975, 0.7667], ["O", 0.7947, 0.6935, 0.4316], ["Al", 0.9052, 0.2336, 0.8535], ["Al", 0.4592, 0.8217, 0.4908], ["O", 0.3928, 0.4689, 0.347], ["O", 0.6018, 0.5756, 0.4601], ["Al", 0.0467, 0.7987, 0.2843], ["O", 0.2533, 0.3079, 0.9314], ["O", 0.0029, 0.1413, 0.5802]]}, "run_times": ["r²SCAN and HSE06 on the channel's crystal in our DFT code (4 atoms): 11 s on 16 vCPUs (Intel Xeon).", "melt, quench and vibrations of the glass with PET-MAD, 6 runs (126 atoms): 2,311 to 3,061 s each on 4 vCPUs (AMD EPYC).", "r²SCAN relaxation of the glass in our DFT code, 6 runs (126 atoms): 207 to 942 s each on 16 vCPUs (Intel Xeon).", "levels of the glass in our DFT code, once with HSE06 and twice with dielectric-dependent PBE0, 6 runs (126 atoms): 254 to 383 s each on 16 vCPUs (Intel Xeon).", "melt and quench of the insulator on the channel with PET-MAD, 10 runs (305 atoms): 667 to 3,592 s each on 16 vCPUs (AMD EPYC, Intel Xeon).", "r²SCAN relaxation of the stack in our DFT code, 10 runs (395 atoms): 414 to 1,340 s each on 16 vCPUs (Intel Xeon)."]}